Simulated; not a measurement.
{"series": "Core levels after adsorption of compounds of Ta on amorphous Al₂O₃ with 7.2 OH per nm²", "what_changes": "the ligands", "about": "These values are gathered from the members' own records, and the series may have further members that aren't given here. A pair of members is compared in the methods that have both. The methods disagree on it if two put it in opposite orders, each by more than any stated margin, and it's otherwise too close to tell if one is within that margin. Signs are counted likewise. A percentage is null where the mean size is within the margin. Agreement between methods doesn't show that they're right.", "quantities": [{"quantity": "Ta 4f7/2 binding energy from the clean face's vacuum level, in eV", "methods_and_checks": ["Plane-wave PAW DFT in VASP 6.6.1, as the difference of total energies with and without a core hole, corrected on a surface for the hole's periodic images. Each functional takes the same structure, which r²SCAN+rVV10 in our DFT code relaxed, mostly from a learned potential's proposal. Each element's binding energies are tied to one measured line, so the functionals' agreement on their size shows little, and it's their changes between members that test them. The runs have a frozen core, and on our test molecules r²SCAN's 2p shifts of Al, Si, P and S were on average 6 to 7% larger than all-electron PySCF's, by up to 0.6 eV, and some metals' were off by as large a share or more. A small shift whose initial- and final-state parts nearly cancel can be off by a larger one. A member with unlike atoms of an element gives the sort that its note names. Unless the quantity names an element, that atom can be of another element from one member to the next, as the one that binds comes first. Outside metals each face has its own zero, its vacuum level, so a change of binding energy between faces includes that of their potentials, and spectra wouldn't show it as it stands. Members can differ in their site and coverage, and their own records have the known errors."], "members": [{"member": "TaF5", "note": "4f7/2 of Ta in TaF5, bonded to 5 F, and to 3 O of the surface; its sort is unchecked against measurements", "r²SCAN": 32.69, "HSE06": 32.83, "PBEsol": 32.0}, {"member": "TaCl5", "note": "4f7/2 of Ta in TaCl5, bonded to 5 Cl, and to O of the surface; its sort is unchecked against measurements", "r²SCAN": 31.25, "HSE06": 31.26, "PBEsol": 30.61}, {"member": "Ta(NMe2)5", "note": "4f7/2 of Ta in Ta(NMe2)5, bonded to 5 N, and to O of the surface; its own record has a doubt; its sort is unchecked against measurements", "r²SCAN": 29.46, "HSE06": 29.43, "PBEsol": 28.89}, {"member": "Ta(NtBu)(NEt2)3", "note": "4f7/2 of Ta in Ta(NtBu)(NEt2)3, bonded to 4 N, and to O of the surface; its sort is unchecked against measurements", "r²SCAN": 28.76, "HSE06": 28.69, "PBEsol": 28.3}], "agreement": {"margin": 0.1, "all methods": {"on_each_member's_sign": {"agree": 4, "disagree": 0}, "on_each_pair's_order": {"agree": 6, "disagree": 0}}, "HSE06 against r²SCAN": {"on_each_member's_sign": {"agree": 4, "disagree": 0}, "on_each_pair's_order": {"agree": 6, "disagree": 0}, "mean_difference": 0.0125, "mean_absolute_difference_as_percent_of_the_mean_size": 0.2, "mean_absolute_difference_in_changes_between_members_as_percent_of_their_mean_size": 4.9}, "PBEsol against r²SCAN": {"on_each_member's_sign": {"agree": 4, "disagree": 0}, "on_each_pair's_order": {"agree": 6, "disagree": 0}, "mean_difference": -0.59, "mean_absolute_difference_as_percent_of_the_mean_size": 1.9, "mean_absolute_difference_in_changes_between_members_as_percent_of_their_mean_size": 5.6}}}, {"quantity": "shift of the named atom's line from the free molecule's, in eV", "methods_and_checks": ["Plane-wave PAW DFT in VASP 6.6.1, as the difference of total energies with and without a core hole, corrected on a surface for the hole's periodic images. Each functional takes the same structure, which r²SCAN+rVV10 in our DFT code relaxed, mostly from a learned potential's proposal. Each element's binding energies are tied to one measured line, so the functionals' agreement on their size shows little, and it's their changes between members that test them. The runs have a frozen core, and on our test molecules r²SCAN's 2p shifts of Al, Si, P and S were on average 6 to 7% larger than all-electron PySCF's, by up to 0.6 eV, and some metals' were off by as large a share or more. A small shift whose initial- and final-state parts nearly cancel can be off by a larger one. A member with unlike atoms of an element gives the sort that its note names. Unless the quantity names an element, that atom can be of another element from one member to the next, as the one that binds comes first. Outside metals each face has its own zero, its vacuum level, so a change of binding energy between faces includes that of their potentials, and spectra wouldn't show it as it stands. Members can differ in their site and coverage, and their own records have the known errors."], "members": [{"member": "TaF5", "note": "4f7/2 of Ta in TaF5, bonded to 5 F, and to 3 O of the surface; counted from free TaF5's Ta bonded to 5 F; its sort is unchecked against measurements", "r²SCAN": -3.29, "HSE06": -3.31, "PBEsol": -3.33}, {"member": "TaCl5", "note": "4f7/2 of Ta in TaCl5, bonded to 5 Cl, and to O of the surface; counted from free TaCl5's Ta bonded to 5 Cl; its sort is unchecked against measurements", "r²SCAN": -2.6, "HSE06": -2.59, "PBEsol": -2.64}, {"member": "Ta(NMe2)5", "note": "4f7/2 of Ta in Ta(NMe2)5, bonded to 5 N, and to O of the surface; counted from free Ta(NMe2)5's Ta bonded to 5 N; its own record has a doubt; its sort is unchecked against measurements", "r²SCAN": 0.08, "HSE06": 0.09, "PBEsol": -0.01}, {"member": "Ta(NtBu)(NEt2)3", "note": "4f7/2 of Ta in Ta(NtBu)(NEt2)3, bonded to 4 N, and to O of the surface; counted from free Ta(NtBu)(NEt2)3's Ta bonded to 4 N; its sort is unchecked against measurements", "r²SCAN": -0.08, "HSE06": -0.03, "PBEsol": -0.15}], "agreement": {"margin": 0.1, "all methods": {"on_each_member's_sign": {"agree": 2, "disagree": 0, "too_close_to_tell": 2}, "on_each_pair's_order": {"agree": 6, "disagree": 0}}, "HSE06 against r²SCAN": {"on_each_member's_sign": {"agree": 2, "disagree": 0, "too_close_to_tell": 2}, "on_each_pair's_order": {"agree": 6, "disagree": 0}, "mean_difference": 0.0125, "mean_absolute_difference_as_percent_of_the_mean_size": 1.5, "mean_absolute_difference_in_changes_between_members_as_percent_of_their_mean_size": 1.7}, "PBEsol against r²SCAN": {"on_each_member's_sign": {"agree": 2, "disagree": 0, "too_close_to_tell": 2}, "on_each_pair's_order": {"agree": 6, "disagree": 0}, "mean_difference": -0.06, "mean_absolute_difference_as_percent_of_the_mean_size": 4.0, "mean_absolute_difference_in_changes_between_members_as_percent_of_their_mean_size": 1.4}}}, {"quantity": "shift from the substrate's own line, of a surface atom that the species has changed, in eV", "methods_and_checks": ["Plane-wave PAW DFT in VASP 6.6.1, as the difference of total energies with and without a core hole, corrected on a surface for the hole's periodic images. Each functional takes the same structure, which r²SCAN+rVV10 in our DFT code relaxed, mostly from a learned potential's proposal. Each element's binding energies are tied to one measured line, so the functionals' agreement on their size shows little, and it's their changes between members that test them. The runs have a frozen core, and on our test molecules r²SCAN's 2p shifts of Al, Si, P and S were on average 6 to 7% larger than all-electron PySCF's, by up to 0.6 eV, and some metals' were off by as large a share or more. A small shift whose initial- and final-state parts nearly cancel can be off by a larger one. A member with unlike atoms of an element gives the sort that its note names. Unless the quantity names an element, that atom can be of another element from one member to the next, as the one that binds comes first. Outside metals each face has its own zero, its vacuum level, so a change of binding energy between faces includes that of their potentials, and spectra wouldn't show it as it stands. Members can differ in their site and coverage, and their own records have the known errors."], "members": [{"member": "TaF5", "note": "1s of surface O bonded to 3 Al, and to Ta of the species; its sort is unchecked against measurements", "r²SCAN": 0.09, "HSE06": 0.15, "PBEsol": 0.12}, {"member": "TaCl5", "note": "1s of surface O bonded to Al, and to Ta of the species; its sort is unchecked against measurements", "r²SCAN": -0.73, "HSE06": -0.72, "PBEsol": -0.69}, {"member": "Ta(NMe2)5", "note": "2p3/2 of surface Al bonded to 4 O, and to N of the species; its own record has a doubt; its sort is unchecked against measurements", "r²SCAN": 0.18, "HSE06": 0.2, "PBEsol": 0.16}, {"member": "Ta(NtBu)(NEt2)3", "note": "1s of surface O bonded to H and Al, and to Ta of the species; its sort is unchecked against measurements", "r²SCAN": 0.62, "HSE06": 0.65, "PBEsol": 0.55}], "agreement": {"margin": 0.1, "all methods": {"on_each_member's_sign": {"agree": 3, "disagree": 0, "too_close_to_tell": 1}, "on_each_pair's_order": {"agree": 5, "disagree": 0, "too_close_to_tell": 1}}, "HSE06 against r²SCAN": {"on_each_member's_sign": {"agree": 3, "disagree": 0, "too_close_to_tell": 1}, "on_each_pair's_order": {"agree": 5, "disagree": 0, "too_close_to_tell": 1}, "mean_difference": 0.03, "mean_absolute_difference_as_percent_of_the_mean_size": 7.4, "mean_absolute_difference_in_changes_between_members_as_percent_of_their_mean_size": 3.9}, "PBEsol against r²SCAN": {"on_each_member's_sign": {"agree": 3, "disagree": 0, "too_close_to_tell": 1}, "on_each_pair's_order": {"agree": 5, "disagree": 0, "too_close_to_tell": 1}, "mean_difference": -0.005, "mean_absolute_difference_as_percent_of_the_mean_size": 9.9, "mean_absolute_difference_in_changes_between_members_as_percent_of_their_mean_size": 9.2}}}, {"quantity": "N 1s binding energy from the clean face's vacuum level, in eV", "methods_and_checks": ["Plane-wave PAW DFT in VASP 6.6.1, as the difference of total energies with and without a core hole, corrected on a surface for the hole's periodic images. Each functional takes the same structure, which r²SCAN+rVV10 in our DFT code relaxed, mostly from a learned potential's proposal. Each element's binding energies are tied to one measured line, so the functionals' agreement on their size shows little, and it's their changes between members that test them. The runs have a frozen core, and on our test molecules r²SCAN's 2p shifts of Al, Si, P and S were on average 6 to 7% larger than all-electron PySCF's, by up to 0.6 eV, and some metals' were off by as large a share or more. A small shift whose initial- and final-state parts nearly cancel can be off by a larger one. A member with unlike atoms of an element gives the sort that its note names. Unless the quantity names an element, that atom can be of another element from one member to the next, as the one that binds comes first. Outside metals each face has its own zero, its vacuum level, so a change of binding energy between faces includes that of their potentials, and spectra wouldn't show it as it stands. Members can differ in their site and coverage, and their own records have the known errors."], "members": [{"member": "Ta(NMe2)5", "note": "1s of N in Ta(NMe2)5, bonded to 2 C and Ta, and to Al of the surface; its own record has a doubt; its sort is unchecked against measurements", "r²SCAN": 403.13, "HSE06": 403.21, "PBEsol": 403.23}, {"member": "Ta(NtBu)(NEt2)3", "note": "1s of N in Ta(NtBu)(NEt2)3, bonded to C and Ta; its sort is unchecked against measurements", "r²SCAN": 401.07, "HSE06": 401.09, "PBEsol": 401.27}], "agreement": {"margin": 0.1, "all methods": {"on_each_member's_sign": {"agree": 2, "disagree": 0}, "on_each_pair's_order": {"agree": 1, "disagree": 0}}, "HSE06 against r²SCAN": {"on_each_member's_sign": {"agree": 2, "disagree": 0}, "on_each_pair's_order": {"agree": 1, "disagree": 0}, "mean_difference": 0.05, "mean_absolute_difference_as_percent_of_the_mean_size": 0.0, "mean_absolute_difference_in_changes_between_members_as_percent_of_their_mean_size": 2.9}, "PBEsol against r²SCAN": {"on_each_member's_sign": {"agree": 2, "disagree": 0}, "on_each_pair's_order": {"agree": 1, "disagree": 0}, "mean_difference": 0.15, "mean_absolute_difference_as_percent_of_the_mean_size": 0.0, "mean_absolute_difference_in_changes_between_members_as_percent_of_their_mean_size": 4.9}}}, {"quantity": "C 1s binding energy from the clean face's vacuum level, in eV", "methods_and_checks": ["Plane-wave PAW DFT in VASP 6.6.1, as the difference of total energies with and without a core hole, corrected on a surface for the hole's periodic images. Each functional takes the same structure, which r²SCAN+rVV10 in our DFT code relaxed, mostly from a learned potential's proposal. Each element's binding energies are tied to one measured line, so the functionals' agreement on their size shows little, and it's their changes between members that test them. The runs have a frozen core, and on our test molecules r²SCAN's 2p shifts of Al, Si, P and S were on average 6 to 7% larger than all-electron PySCF's, by up to 0.6 eV, and some metals' were off by as large a share or more. A small shift whose initial- and final-state parts nearly cancel can be off by a larger one. A member with unlike atoms of an element gives the sort that its note names. Unless the quantity names an element, that atom can be of another element from one member to the next, as the one that binds comes first. Outside metals each face has its own zero, its vacuum level, so a change of binding energy between faces includes that of their potentials, and spectra wouldn't show it as it stands. Members can differ in their site and coverage, and their own records have the known errors."], "members": [{"member": "Ta(NMe2)5", "note": "1s of C in Ta(NMe2)5, bonded to 3 H and N; its own record has a doubt; its sort is unchecked against measurements", "r²SCAN": 290.3, "HSE06": 290.32, "PBEsol": 290.24}, {"member": "Ta(NtBu)(NEt2)3", "note": "1s of C in Ta(NtBu)(NEt2)3, bonded to 2 H, N and C; its sort is unchecked against measurements", "r²SCAN": 289.99, "HSE06": 290.02, "PBEsol": 289.96}], "agreement": {"margin": 0.1, "all methods": {"on_each_member's_sign": {"agree": 2, "disagree": 0}, "on_each_pair's_order": {"agree": 1, "disagree": 0}}, "HSE06 against r²SCAN": {"on_each_member's_sign": {"agree": 2, "disagree": 0}, "on_each_pair's_order": {"agree": 1, "disagree": 0}, "mean_difference": 0.025, "mean_absolute_difference_as_percent_of_the_mean_size": 0.0, "mean_absolute_difference_in_changes_between_members_as_percent_of_their_mean_size": 3.2}, "PBEsol against r²SCAN": {"on_each_member's_sign": {"agree": 2, "disagree": 0}, "on_each_pair's_order": {"agree": 1, "disagree": 0}, "mean_difference": -0.045, "mean_absolute_difference_as_percent_of_the_mean_size": 0.0, "mean_absolute_difference_in_changes_between_members_as_percent_of_their_mean_size": 9.7}}}]}